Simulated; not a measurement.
{"formula": "C12H28N6NiS2", "space_group": "P-1", "property": "refractive index and optical absorption", "method": {"name": "r²SCAN+rVV10 by independent particles, moved to HSE06's gap, without excitons, local fields, phonons or spin–orbit coupling", "program": "dft", "known_error": "We have no test on magnets, and in our tests on 54 other crystals with direct gaps over 1.2 eV, it missed the refractive index measured below the gap by 3% on average."}, "notes": ["In a magnet one shift for all transitions is crude, and those within an ion's own shell, which colour many such crystals, are missing.", "HSE06 can open a false gap in a magnetic chalcogenide, pnictide or intermetallic compound of V, Cr, Fe, Co or Ni that is really a metal, or make a real gap far too wide: in one of our tests three times the measured one.", "The onsets share the error of HSE06's gap. In our tests on 44 magnetic insulators of 3d metals, HSE06 missed the measured gap, mostly an edge of absorption, by 0.7 eV on average, and was usually too wide.", "Coordinates of k are in the reciprocal axes of the conventional cell.", "The remaining notes are on the crystal's structure and ground state.", "Without a U, the gap in r²SCAN+rVV10 of a compound with moments on an open d shell can be several times too narrow.", "r²SCAN+rVV10 can choose the wrong magnetic order, or give one to a crystal that really has none."], "caution": "The crystal's structure or ground state is in some doubt; see the notes after the results.", "values": {"refractive_index_at_long_wavelengths": 1.68, "electronic_permittivity": 2.83, "refractive_index_at_589_nm": 1.71, "refractive_index_at_589_nm_by_polarisation": {"at 31° from b": 1.61, "at 56° from c": 1.63, "at 35° from c": 1.86}, "birefringence_at_long_wavelengths": 0.228, "birefringence_at_589_nm": 0.248, "abbe_number": 44, "onset_of_direct_absorption_at_1_per_μm_eV": 4.89, "onset_above_band_gap_eV": 0.31, "onset_of_direct_absorption_at_10_per_μm_eV": 6.08, "direct_absorption_at_589_nm_per_μm": 0, "efficiency_of_an_ideal_solar_cell_0.5_μm_thick_by_direct_absorption_percent": 0.0}, "structure": {"cell": {"a": 6.819, "b": 7.492, "c": 9.441, "alpha": 105.22, "beta": 105.84, "gamma": 105.49}, "sites": [["N", "2i", 0.0377, 0.7273, 0.973], ["N", "2i", 0.1807, 0.1117, 0.2762], ["N", "2i", 0.2752, 0.1113, 0.9614], ["H", "2i", -0.0106, 0.8569, 0.3012], ["H", "2i", 0.0717, 0.8477, 0.6513], ["H", "2i", 0.0458, 0.5196, 0.4063], ["H", "2i", 0.1315, 0.502, 0.8527], ["H", "2i", 0.1063, 0.3683, 0.0346], ["H", "2i", 0.1544, 0.744, 0.0747], ["H", "2i", 0.1941, 0.2984, 0.4907], ["H", "2i", 0.2516, 0.7399, 0.8519], ["H", "2i", 0.2346, 1.0095, 0.4674], ["H", "2i", 0.2505, 0.8587, 0.2962], ["H", "2i", 0.2371, 0.5073, 0.3177], ["H", "2i", 0.4403, 0.3382, 0.2713], ["H", "2i", 0.4797, 0.1121, 0.2569], ["H", "2i", 0.5046, 0.2728, 0.4431], ["Ni", "1a", 0, 0, 0], ["C", "2i", 0.0985, 0.6342, 0.842], ["C", "2i", 0.079, 0.4201, 0.3159], ["C", "2i", 0.0925, 0.2446, 0.3642], ["C", "2i", 0.1612, 0.9484, 0.3377], ["C", "2i", 0.3695, 0.1985, 0.8983], ["C", "2i", 0.4151, 0.2161, 0.3147], ["S", "2i", 0.509, 0.6846, 0.1948]], "relaxed_in": "r²SCAN+rVV10", "starting_structure": "a measured one from the Crystallography Open Database"}, "ground_state": {"method": "r²SCAN+rVV10", "program": "dft", "energy_above_hull_meV_per_atom": 129, "magnetic_order": "ferromagnetic", "kind_of_order_is_decided_in_this_method": false}, "notes_on_the_results": {"notes": ["Every transition is moved up by 1.95 eV, which makes the least direct gap 4.86 eV, as in HSE06. The band gap in HSE06 is 4.58 eV, and without a phonon or the flip of a spin nothing is absorbed between the two.", "The transition across r²SCAN+rVV10's least direct gap, at a point near k = (−0.19, 0.19, 0.11), is weak: its Kane energy 2|p|²/m is 0.03 eV, as a mean over polarisations. The first transition at that point whose mean Kane energy is 1 eV or more lies 2.15 eV higher.", "Some polarisation reaches 1 per μm at 4.86 eV, and at 5.90 eV all of them do, a spread of 1.04 eV. The first polarisation lies nearly perpendicular to the ab plane and the last at 23° from a, 79° apart. In between, the strongest absorption falls back to 0.01 per μm, at 5.14 eV.", "Up to 12 eV, the mean ε₂, smoothed by 0.1 eV, has peaks of 0.36 at 5.3 eV, 0.81 at 6.2 eV and 4.1 at 7.6 eV.", "The remaining notes are on the crystal's structure and ground state.", "The crystal's relaxation moved far from the starting structure.", "Its volume ends 11% smaller and its cell's b ends 9% shorter than in the measured structure from which it began. The calculation leaves out thermal and zero-point expansion.", "The magnetic order is undecided, since the lowest states are too close to rank with confidence.", "The gap depends on the order: in r²SCAN+rVV10 and on the same k-points, another state, with opposed spins and no net moment, has a gap that is 0.08 eV wider."]}, "run_times": {"this_property": ["HSE06 single point with band energies (49 atoms, 18 k-points, bands at 10 k-points, spin-polarised): 43 s on 16 vCPUs (AMD EPYC).", "r²SCAN+rVV10 single point with independent-particle optics (49 atoms, 96 k-points, 48-point k-mesh for the optics, 183 bands, k·p interpolation between the k-points, spin-polarised): 71 s on 16 vCPUs (AMD EPYC).", "r²SCAN+rVV10 single point with independent-particle optics (49 atoms, 96 k-points, 1 k-point for the optics, 71 empty bands, spin-polarised): 1.7 min on 16 vCPUs (AMD EPYC).", "Together these used 57 vCPU-minutes."]}}